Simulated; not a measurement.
{"formula": "Ba3CrNb2O9", "space_group": "P-3m1", "property": "band gap", "method": {"name": "HSE06, without phonons or spin–orbit coupling", "program": "dft", "known_error": "In our tests HSE06 and r²SCAN disagreed on which magnets are half-metals, as on Co₂MnSi and Co₂FeSi, and we have no test of one spin's gap against measurement."}, "notes": ["HSE06 exaggerates a metal's splitting of the spins, and can make a half-metal of one that really has no such gap, or no moments.", "The calculation keeps the crystal's symmetry, so it could miss a gap that needs orbitals or charges to order, or atoms to pair.", "Spin–orbit coupling, which is left out, can open a gap in a partly filled 4d or 5d shell.", "An atomic sphere holds only a third to three quarters of a 4d or 5d ion's spin.", "The remaining notes are on the crystal's structure and ground state.", "r²SCAN+U can choose the wrong magnetic order, or give one to a crystal that really has none."], "caution": "The crystal's structure or ground state is in some doubt; see the notes after the results.", "structure": {"cell": {"a": 5.73, "c": 7.025}, "sites": [["Ba", "1a", 0, 0, 0], ["Ba", "2d", "1/3", "2/3", 0.3371], ["Cr", "1b", 0, 0, 0.5], ["Nb", "2d", "1/3", "2/3", 0.8252], ["O", "3e", 0.5, 0, 0], ["O", "6i", 0.1666, 0.8334, 0.6669]], "relaxed_in": "r²SCAN+U (U = 1 eV on Cr)", "starting_structure": "a calculated one from the Open Quantum Materials Database"}, "values": {"band_gap_eV": 0.0, "gap_of_one_spin_eV": 4.01, "sizes_of_the_largest_moments_within_atomic_spheres_μB": {"Cr": 2.38, "Nb": 0.21}}, "ground_state": {"method": "r²SCAN+U", "program": "dft", "energy_above_hull_meV_per_atom": 7, "band_gap_eV": 0.0, "magnetic_order": "ferromagnetic"}, "notes_on_the_results": {"notes": ["It is a half-metal in HSE06: the majority spin has a gap of 4.01 eV, with the Fermi level about 3.4 eV above the gap's lower edge.", "In r²SCAN+U it is a half-metal too.", "The remaining notes are on the crystal's structure and ground state.", "The lowest calculated mixture of competing phases rests on the fitted energy of Cr, with which that metal's compounds are usually off by 0.1 eV for each of its atoms, and seldom by over 0.3. Alloys and other metal-rich compounds of Cr are left out in r²SCAN+U, and one of them might lower the mixture.", "The Cr ions lie on a symmetry axis and, by a rough count from the net moment, may have their d level partly filled. Uniform strains that split it led to no clearly lower state, but no run started from a Jahn–Teller distortion that alternates from ion to ion. So r²SCAN+U could have missed a gap that needs such a distortion, or an order of the orbitals or charges.", "The ground state's Fermi level lies about 0.7 eV above a gap of about 1.7 eV, with 1 electron between them for every 15 atoms.", "The crystal comes out as a metal with its U, which suits insulators: a U favours moments, and an order of charges or orbitals that would open a gap can be missed."]}, "run_times": {"this_property": ["HSE06 single point with band energies, 2 runs (15 atoms, 100 k-points, bands at 7 k-points, spin-polarised): 74 to 89 s each on 16 vCPUs (AMD EPYC).", "PBEsol+U single point, 2 runs (15 atoms, 18 k-points, spin-polarised): 6 to 7 s each on 4 vCPUs (AMD EPYC).", "PBEsol+U search for the lowest filling of the orbitals (15 atoms, 18 k-points, spin-polarised, light settings): 38 s on 4 vCPUs (AMD EPYC).", "Together these used 47 vCPU-minutes."]}}